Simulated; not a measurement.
{"formula": "GaP", "space_group": "F-43m", "property": "the elastic constants, and the bulk, shear and Young's moduli", "method": {"name": "small strains, starting from the crystal as relaxed in rVV10", "program": "VASP 6.6.1", "run_in": "rVV10", "as_run": ["VASP strained the relaxed crystal, in rVV10."], "in_general": "The cell is strained slightly along each independent direction, its atoms are relaxed, and the elastic constants are read from the stresses, in the ground state's own method and magnetic order. The moduli are Hill's means for a dense polycrystal at 0 K. They say how a perfect crystal gives at first, and nothing of when it yields or breaks. Our DFT code, VASP or ABINIT gives the forces and stresses, and our own scripts fit the constants to them. Outside our DFT code they also relax the atoms, and they correct VASP's stress for its cutoff."}, "notes": ["VASP strained the relaxed crystal, in rVV10."], "structure": {"cell": {"a": 5.528}, "sites": [["Ga", "4a", 0, 0, 0], ["P", "4c", 0.25, 0.25, 0.25]], "relaxed_in": "rVV10", "starting_structure": "a measured one from the Crystallography Open Database"}, "values": {"bulk_modulus_in_GPa": 75, "shear_modulus_in_GPa": 50, "Young's_modulus_in_GPa": 123}, "notes_on_the_results": {"notes": ["Elastic constants in GPa (atoms relaxed under strains of about 1%): C₁₁ = 122, C₁₂ = 51.2, C₄₄ = 63.2.", "A polycrystal, by Hill's mean: bulk modulus 74.8 GPa, shear modulus 50.0 GPa, Young's modulus 123 GPa, Poisson's ratio 0.23."]}, "run_times": {"this_calculation": ["The learned potential PET-OMat, finite-difference Hessian to precondition DFT's relaxation, 2 runs (2 atoms): 9 to 10 s each on 4 vCPUs (AMD EPYC).", "VASP, rVV10 relaxation in a fixed cell for the elastic constants, 2 runs (2 atoms, 432 k-points, 2 steps): 22 to 25 s each on 16 vCPUs (Intel Xeon).", "Together these used 14 vCPU-minutes."]}}